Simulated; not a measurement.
{"series": "Capture at the levels of Ge_Al–Si_Al in wurtzite AlN", "what_changes": "the charge", "about": "These values are gathered from the members' own records, and the series may have further members that aren't given here. A pair of members is compared in the methods that have both. The methods disagree on it if two put it in opposite orders, each by more than any stated margin, and it's otherwise too close to tell if one is within that margin. Signs are counted likewise. A percentage is null where the mean size is within the margin. Agreement between methods doesn't show that they're right.", "quantities": [{"quantity": "the level above the valence band, in eV", "methods_and_checks": ["DFT, in supercells of 120 to 224 sites, with the screened hybrid HSE06, r²SCAN with 1/ε∞ of exact exchange (DD-r²SCAN), the middle-range hybrid HISS and plain r²SCAN. Each has its own band edges and its own curves, along the line between the two charges' minima. A small v is a vacancy. HSE06's levels passed their lab check, missing 55 measured ones, mostly in Si, Ge and GaN, by 0.13 eV on average (10% of the gap), while HISS's and r²SCAN's failed it. HSE06's differences within a host missed by 0.14 eV, nearly their own mean size, its only three in oxides were about 0.4 eV too shallow, and no gate oxide or silicon nitride was checked."], "members": [{"member": "(+2/+1)", "note": "+1 is never the stable charge. Its own record has further notes.", "HSE06": 4.42, "DD-r²SCAN": 4.95, "HISS": 5.07, "r²SCAN": 3.74}, {"member": "(-1/-2)", "note": "-1 is never the stable charge.", "HSE06": 5.3, "DD-r²SCAN": 5.91, "HISS": 5.89, "r²SCAN": 4.79}], "agreement": {"margin": 0.03, "all methods": {"on_each_member's_sign": {"disagree": 0}, "on_each_pair's_order": {"disagree": 0}}, "DD-r²SCAN against HSE06": {"on_each_member's_sign": {"disagree": 0}, "on_each_pair's_order": {"disagree": 0}, "mean_difference": 0.57, "mean_absolute_difference_as_percent_of_the_mean_size": 11.7, "mean_absolute_difference_in_changes_between_members_as_percent_of_their_mean_size": 9.1}, "HISS against HSE06": {"on_each_member's_sign": {"disagree": 0}, "on_each_pair's_order": {"disagree": 0}, "mean_difference": 0.62, "mean_absolute_difference_as_percent_of_the_mean_size": 12.8, "mean_absolute_difference_in_changes_between_members_as_percent_of_their_mean_size": 6.8}, "r²SCAN against HSE06": {"on_each_member's_sign": {"disagree": 0}, "on_each_pair's_order": {"disagree": 0}, "mean_difference": -0.595, "mean_absolute_difference_as_percent_of_the_mean_size": 12.2, "mean_absolute_difference_in_changes_between_members_as_percent_of_their_mean_size": 19.3}}}, {"quantity": "the mean of the two charges' relaxation energies, in eV", "methods_and_checks": ["DFT, in supercells of 120 to 224 sites, with the screened hybrid HSE06, r²SCAN with 1/ε∞ of exact exchange (DD-r²SCAN), the middle-range hybrid HISS and plain r²SCAN. Each has its own band edges and its own curves, along the line between the two charges' minima. A small v is a vacancy. These missed their lab check: 20 in HSE06, mostly in GaN, were too large by 0.17 eV on average (53% of their mean), as an offset and not a factor, though changes within a host were good to 28%."], "members": [{"member": "(+2/+1)", "note": "+1 is never the stable charge. Its own record has further notes. HSE06's, DD-r²SCAN's, HISS's and r²SCAN's rest on an extended curve.", "HSE06": 1.4, "DD-r²SCAN": 1.6, "HISS": 1.66, "r²SCAN": 1.38}, {"member": "(-1/-2)", "note": "-1 is never the stable charge.", "HSE06": 0.89, "DD-r²SCAN": 0.93, "HISS": 0.95, "r²SCAN": 0.87}], "agreement": {"margin": 0.03, "all methods": {"on_each_member's_sign": {"disagree": 0}, "on_each_pair's_order": {"disagree": 0}}, "DD-r²SCAN against HSE06": {"on_each_member's_sign": {"disagree": 0}, "on_each_pair's_order": {"disagree": 0}, "mean_difference": 0.12, "mean_absolute_difference_as_percent_of_the_mean_size": 10.5, "mean_absolute_difference_in_changes_between_members_as_percent_of_their_mean_size": 31.4}, "HISS against HSE06": {"on_each_member's_sign": {"disagree": 0}, "on_each_pair's_order": {"disagree": 0}, "mean_difference": 0.16, "mean_absolute_difference_as_percent_of_the_mean_size": 14.0, "mean_absolute_difference_in_changes_between_members_as_percent_of_their_mean_size": 39.2}, "r²SCAN against HSE06": {"on_each_member's_sign": {"disagree": 0}, "on_each_pair's_order": {"disagree": 0}, "mean_difference": -0.02, "mean_absolute_difference_as_percent_of_the_mean_size": 1.7, "mean_absolute_difference_in_changes_between_members_as_percent_of_their_mean_size": 0.0}}}, {"quantity": "the classical barrier to capturing an electron, in eV, where the level is in the gap and the curves give one under 2.5", "methods_and_checks": ["DFT, in supercells of 120 to 224 sites, with the screened hybrid HSE06, r²SCAN with 1/ε∞ of exact exchange (DD-r²SCAN), the middle-range hybrid HISS and plain r²SCAN. Each has its own band edges and its own curves, along the line between the two charges' minima. A small v is a vacancy. These missed their lab check: half of 16 in HSE06 were 0.12 to 2.3 eV where the measured activation energy is under 0.09, so a high one doesn't show that the real capture is slow."], "members": [{"member": "(+2/+1)", "note": "+1 is never the stable charge. Its own record has further notes. HSE06's, DD-r²SCAN's, HISS's and r²SCAN's rest on an extended curve.", "HSE06": 0.0, "DD-r²SCAN": 0.03, "HISS": 0.0, "r²SCAN": 0.0}, {"member": "(-1/-2)", "note": "-1 is never the stable charge.", "DD-r²SCAN": 0.01, "HISS": 0.01}]}]}